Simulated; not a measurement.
{"formula": "YMgZn17", "space_group": "R3m", "property": "optical response and colour of a metal", "method": {"name": "r²SCAN", "program": "dft", "known_error": "In our tests on 21 metals, its reflectance near 633 nm missed the measured one by 4 percentage points in the median, but by 19 to 28 in copper, TiN and AuAl₂, and in an earlier test by 38 in VN."}, "notes": ["The spectrum is that of independent particles, without local fields or spin–orbit coupling. The free electrons' damping isn't calculated, but taken as 0.1 eV. The transitions between bands are smeared by 0.1 eV, and their lifetimes, which would smooth peaks and dips, are left out.", "A reflectance is a flat surface's at normal incidence, and the colour is that of its mirror reflection in daylight. They and ε are means over polarisations. The film is free-standing and has that mean ε, and the sunlight is AM1.5G. The sphere is far smaller than the wavelength, and a value for a range is a mean over photon energy. The dip is the lowest clear local minimum from 390 to 750 nm, and its place is only rough.", "The lowest plasmon is taken as the first energy at which ε₁ rises through zero with an ε₂ under 2, or under 5 if that zero is sharp. The strongest peak of energy loss can lie far higher. Over 8 eV ε₁ often grazes zero, so the plasmon can be many eV wide, and another zero could have counted. Its energy hasn't been tested against measurement."], "structure": {"cell": {"a": 8.815, "c": 13.008}, "sites": [["Y", "3a", 0, 0, -0.0001], ["Mg", "3a", 0, 0, 0.297], ["Zn", "3a", 0, 0, 0.5591], ["Zn", "3a", 0, 0, 0.7611], ["Zn", "9b", 0.1641, 0.8359, 0.1486], ["Zn", "9b", 0.1699, 0.8301, 0.5001], ["Zn", "9b", 0.1704, 0.8296, 0.8414], ["Zn", "18c", 0.0345, 0.3628, 0.33]], "relaxed_in": "r²SCAN", "starting_structure": "a calculated one from the Alexandria database"}, "values": {"unscreened_plasma_energy_of_free_electrons_eV": 4.26, "least_unscreened_plasma_energy_over_polarisations_eV": 4.16, "polarisation_of_plasmon_and_onset": "none, as they are those of the mean ε", "lowest_plasmon_eV": 12.31, "interband_onset_eV": null, "reflectance_percent": {"450 nm": 74, "550 nm": 71, "633 nm": 67, "650 nm": 66}, "permittivity_at_633_nm": {"ε1": -8.1, "ε2": 36}, "dip_in_reflectance": {"wavelength_nm": 670, "reflectance_percent": 66}, "interband_ε2": {"0.5 eV": 170, "0.75 eV": 105, "1 eV": 61, "1.25 eV": 43, "1.5 eV": 39, "2 eV": 36, "3 eV": 16, "5 eV": 3.6}, "plasmonic_quality_−ε1/ε2_at_633_nm": 0.22, "colour_CIELAB": {"L*": 87, "a*": -1, "b*": -3, "C*": 3}, "sunlight_absorbed_by_an_opaque_piece_percent": 27, "daylight_through_a_10_nm_film_percent": 10, "width_of_hyperbolic_range_eV": 0.0, "absorption_of_a_small_sphere_in_water_um2_per_um3": {"400 to 700 nm": 8.0, "700 to 1350 nm": 3.1}, "mean_interband_ε2_from_800_to_2500_nm": 76}, "ground_state": {"method": "r²SCAN", "program": "dft", "energy_above_hull_meV_per_atom": 22, "magnetic_order": "none"}, "notes_on_the_results": {"notes": ["The free electrons' plasma energy is 4.26 eV (4.3 across c and 4.2 along c). With the transitions between bands, the lowest plasmon lies at 12.31 eV, where the mean ε₁ rises through zero and ε₂, with the free electrons' part, is 0.73.", "The mean ε₂ of the transitions between bands is already over 1 at 0.3 eV, the lowest energy that is looked at, so no onset is given. A clear window, in which it stays under 1 just above the plasmon, is looked for only where the plasmon lies under 5 eV.", "The absorption of a small sphere of it in water has no strong, clear peak between 0.5 and 5 eV, but rises to 74 μm² per μm³ by 5 eV. The sphere's plasmon needs ε₁ near −3.5 and a small ε₂.", "From 0.3 eV, the lowest energy that is looked at, to 0.44 eV, ε₁ is negative for one polarisation and positive for another. But to count as hyperbolic it has to be larger in size than ε₂ in both, and no such range is 0.05 eV wide. Within that stretch it comes nearest at 0.35 eV, where ε is −56 + 233i across c and 28 + 243i along c."]}, "run_times": {"this_property": ["r²SCAN single point with independent-particle optics (19 atoms, 200 k-points, 208 bands, k·p interpolation between the k-points): 3.3 min on 4 vCPUs (AMD EPYC)."]}}